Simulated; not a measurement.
{"formula": "Y3SbS6", "space_group": "Cmc2_1", "property": "relaxed structure and formation energy", "method": {"name": "r²SCAN", "program": "dft", "known_error": "On compounds other than oxides and halides in our tests, it missed measured formation enthalpies by 0.06 eV per atom and volumes by 1.6% on average. Its competing phases and elements may have used any of our builds. Put on one zero, their energies agreed within 0.13 meV per atom in nine of ten, but about one magnetic run in fifty ended in another state."}, "notes": ["A learned potential took the relaxation's first steps, and DFT finished it. No distortion of lower symmetry was looked for, except any that an order of spins or orbitals brings, so the crystal may be unstable against one.", "The values with spin–orbit coupling rest on a further run, with no atom moved. All the others leave it out.", "The hull is built from a list of measured and predicted phases of these elements, in the same method. Most of those were relaxed by a learned potential and then loosely by DFT, which in a few left the potential's cell as it was.", "In our tests the cohesive energies of 22 transition metals missed by 0.4 eV per atom on average, and a compound carries its elements' errors in proportion.", "A label such as Y1 counts that element's sites, in the structure's order.", "The formation energy is relative to hcp Y (ferromagnetic in r²SCAN, unlike the real metal; the moments lower that metal by about 40 meV per Y atom), rhombohedral Sb and orthorhombic S₈.", "Our list of phases has no other structure of this formula, so none was compared.", "The gap in r²SCAN is typically 20 to 30% too narrow, by our tests."], "values": {"formation_energy_eV_per_atom": -1.815, "energy_above_hull_meV_per_atom": 67, "cohesive_energy_eV_per_atom": 5.08, "band_gap_eV": 1.24, "gap_is_direct": false, "least_direct_gap_eV": 1.43, "density_g_per_cm3": 4.01, "volume_Å3_per_atom": 24.04, "magnetic_order": "none", "formation_energy_with_spin_orbit_eV_per_atom": -1.812, "band_gap_with_spin_orbit_eV": 1.22, "least_direct_gap_with_spin_orbit_eV": 1.41, "dimensions_of_bonding": 3, "is_polar": true, "nearest_neighbours_Å": {"Sb–S": 2.5, "Y–S": 2.72}, "neighbours": {"Y1 and Y2": "7 S at 2.72 to 3.09 Å", "Sb": "5 S at 2.50 to 3.09 Å", "S1 and S4": "1 Sb at 2.50 to 2.71 Å and 3 Y at 2.78 to 2.94 Å", "S2": "2 Sb at 2.77 and 3.09 Å and 4 Y (2 at 2.78 and 2 at 3.09 Å)", "S3": "4 Y at 2.72 to 2.81 Å"}, "shortest_distances_of_other_pairs_Å": {"Y–Y": 3.93, "Y–Sb": 3.94}, "lowest_mixture_of_other_formulas": [{"formula": "Y2S3", "space_group": "Ia-3", "share_of_atoms": 0.75, "formation_energy_eV_per_atom": -2.408, "structure_is_by_analogy": true}, {"formula": "Sb2S3", "space_group": "Pnma", "share_of_atoms": 0.25, "formation_energy_eV_per_atom": -0.304, "structure_is_from": "the Materials Project"}], "energy_above_that_mixture_meV_per_atom": 67}, "structure": {"cell": {"a": 10.589, "b": 13.339, "c": 6.809}, "sites": [["Y", "4a", 0, 0.0956, 0], ["Y", "8b", 0.1854, 0.3986, 0.0898], ["Sb", "4a", 0, 0.3215, 0.6115], ["S", "4a", 0, 0.269, 0.2277], ["S", "4a", 0, 0.4866, 0.8578], ["S", "8b", 0.1656, 0.0293, 0.2907], ["S", "8b", 0.1666, 0.2336, 0.8052]], "relaxed_in": "r²SCAN", "before_relaxation": {"source": "a calculated one from the Alexandria database", "space_group": "Cmc2_1", "cell": {"a": 10.625, "b": 13.386, "c": 6.818}, "sites": [["Y", "4a", 0, 0.0956, 0], ["Y", "8b", 0.1856, 0.3987, 0.0917], ["Sb", "4a", 0, 0.3222, 0.6115], ["S", "4a", 0, 0.2694, 0.2301], ["S", "4a", 0, 0.4883, 0.8601], ["S", "8b", 0.1653, 0.0294, 0.292], ["S", "8b", 0.1673, 0.2334, 0.8087]]}}, "notes_on_the_results": {"notes": ["Through its 7 S, Y1 shares edges with 8 Y and 1 Sb, and corners with 2 Y and 1 Sb. Through its 7 S, Y2 shares a face with 1 Y, edges with 5 Y and 3 Sb, and corners with 5 Y and 1 Sb. Through its 5 S, Sb shares edges with 7 Y, and corners with 3 Y and 2 Sb (Sb–S–Sb 177°).", "The Y₂S₃ in the mixture lies 9 meV per atom below a measured form, which is in space group P2_1/m (COD 4030479).", "No moments survive from a start with parallel spins.", "The band gap is indirect, from a point near k = (0, 1, 0.2) to a point near k = (0, 0, 0.27). The least direct gap lies at Γ. Here k is in the reciprocal axes of the conventional cell."]}, "run_times": {"relaxation_and_ground_state": ["The learned potential PET-MAD, first guess at the structure, which DFT may not use (20 atoms): 14 s on 4 vCPUs (AMD EPYC).", "r²SCAN single point, 3 runs (20 atoms): from 11 s (16 k-points) to 39 s (90 k-points) on 4 vCPUs (AMD EPYC), summing to 81 s.", "r²SCAN relaxation (20 atoms, 24 k-points, 6 steps): 12 s on 16 vCPUs (AMD EPYC).", "r²SCAN single point with band energies (20 atoms, 24 k-points, bands at 50 k-points): 14 s on 16 vCPUs (AMD EPYC).", "r²SCAN single point with band energies (20 atoms, 24 k-points, bands at 18 k-points): 27 s on 4 vCPUs (AMD EPYC).", "r²SCAN+SOC single point with band energies (20 atoms, 16 k-points, bands at 12 k-points): 21 s on 16 vCPUs (AMD EPYC).", "Together these used 21 vCPU-minutes."]}}